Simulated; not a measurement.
{"formula": "TaTe2", "space_group": "R-3m", "property": "relaxed structure and formation energy", "method": {"name": "r²SCAN+rVV10", "program": "dft", "known_error": "On layered crystals in our tests, it missed measured formation enthalpies by 0.08 eV per atom and volumes by 1.9% on average. Its competing phases and elements may have used any of our builds. Put on one zero, their energies agreed within 0.13 meV per atom in nine of ten, but about one magnetic run in fifty ended in another state."}, "notes": ["A learned potential took the relaxation's first steps, and DFT finished it. No distortion of lower symmetry was looked for, except any that an order of spins or orbitals brings, so the crystal may be unstable against one.", "The values with spin–orbit coupling rest on a further run, with no atom moved. All the others leave it out.", "The hull is built from a list of measured and predicted phases of these elements, in the same method. Most of those were relaxed by a learned potential and then loosely by DFT, which in a few left the potential's cell as it was.", "In our tests the cohesive energies of 22 transition metals missed by 0.4 eV per atom on average, and a compound carries its elements' errors in proportion.", "The states at the Fermi level are averaged over about 0.1 eV.", "The formation energy is relative to bcc Ta and trigonal Te."], "values": {"formation_energy_eV_per_atom": -0.387, "energy_above_hull_meV_per_atom": 41, "cohesive_energy_eV_per_atom": 4.84, "band_gap_eV": 0.0, "states_at_fermi_level_per_eV_per_atom": 0.63, "unenhanced_sommerfeld_coefficient_mJ_per_K2_per_mol_of_atoms": 1.49, "density_g_per_cm3": 8.75, "volume_Å3_per_atom": 27.61, "magnetic_order": "none", "formation_energy_with_spin_orbit_eV_per_atom": -0.381, "band_gap_with_spin_orbit_eV": 0.0, "states_at_fermi_level_with_spin_orbit_per_eV_per_atom": 0.64, "dimensions_of_bonding": 2, "is_polar": false, "nearest_neighbours_Å": {"Ta–Te": 2.79}, "neighbours": {"Ta": "6 Te at 2.79 Å and 6 Ta at 3.69 Å [TaTe₆ octahedron, angles 83 to 97°]", "Te": "3 Ta at 2.79 Å"}, "lowest_mixture_of_other_formulas": [{"formula": "Ta2Te3", "space_group": "C2/m", "share_of_atoms": 0.556, "formation_energy_eV_per_atom": -0.417, "structure_is_from": "the Materials Project"}, {"formula": "TaTe3", "space_group": "P2_1/m", "share_of_atoms": 0.444, "formation_energy_eV_per_atom": -0.345, "structure_is_by_analogy": true}], "energy_above_that_mixture_meV_per_atom": -2}, "measured": ["Measured on TaTe2 (C2/m): band gap 0 eV (metallic, no gap).", "Measured: density 9.4 g/cm³ (rhombohedral).", "Measured on TaTe2 (C2/m): volume 26.32 Å³/atom (diffraction)."], "structure": {"cell": {"a": 3.687, "c": 21.109}, "sites": [["Ta", "3a", 0, 0, 0], ["Te", "6c", 0, 0, 0.2479]], "relaxed_in": "r²SCAN+rVV10", "before_relaxation": {"source": "a calculated one from the Alexandria database", "space_group": "R-3m", "cell": {"a": 3.685, "c": 21.879}, "sites": [["Ta", "3a", 0, 0, 0], ["Te", "6c", 0, 0, 0.2494]]}}, "notes_on_the_results": {"notes": ["Through its 6 Te, Ta shares edges with 6 Ta.", "The strongest bonds, judged by their lengths, form layers, and the shortest contact between those is Te–Te at 4.03 Å.", "The crystal lies 41 meV per atom above another structure of this formula, one from the Materials Project in space group C2/m. That structure has a formation energy of −0.428 eV per atom and 26.8 Å³ per atom, and is listed with 27 atoms in its primitive cell. On its own mesh of k-points, that structure's gap is zero in r²SCAN+rVV10.", "No lower state came from starting with parallel or opposed spins. The first, coarse run had moments, which died in the relaxation."]}, "run_times": {"relaxation_and_ground_state": ["The learned potential PET-MAD, first guess at the structure, which DFT may not use (3 atoms): 19 s on 4 vCPUs (AMD EPYC).", "r²SCAN+rVV10 single point, 6 runs: from 6 s (3 atoms, 108 k-points, spin-polarised) to 10 s (3 atoms, 400 k-points, spin-polarised, light settings) on 4 vCPUs (AMD EPYC), summing to 44 s.", "r²SCAN+rVV10 single point, 2 runs (6 atoms, 200 k-points, spin-polarised, light settings): 6 s each on 16 vCPUs (AMD EPYC).", "r²SCAN+rVV10 relaxation, 2 runs (3 atoms, 400 k-points, spin-polarised, 8 steps): 20 to 22 s each on 4 vCPUs (AMD EPYC).", "r²SCAN+rVV10 relaxation (3 atoms, 2,916 k-points, 6 steps): 14 s on 16 vCPUs (AMD EPYC).", "r²SCAN+rVV10 single point with band energies (3 atoms, 578 k-points, bands at 300 k-points): 11 s on 4 vCPUs (AMD EPYC).", "r²SCAN+rVV10 single point with density of states (3 atoms, 2,048 k-points): 16 s on 4 vCPUs (AMD EPYC).", "r²SCAN+rVV10+SOC single point with density of states (3 atoms, 2,048 k-points): 19 s on 16 vCPUs (AMD EPYC).", "Together these used 21 vCPU-minutes."]}}